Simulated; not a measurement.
{"film": "hydrogenated amorphous silicon nitride (SiN:H) with 20% H", "gas": "NO", "method": "Plane-wave PAW DFT in VASP 6.6.1, at Γ, in fixed periodic cells with one neutral molecule or atom of the gas. The learned potential PET-MAD-S 1.6, with D3, proposed the sites and paths, and chose the optimiser's steps. It knows no spin, so it was shown N₂ in place of NO. The search can therefore miss places where NO takes an electron from the film or reacts with it. Any structure here was then relaxed on r²SCAN+rVV10's own forces, with a cutoff of 400 eV and VASP's standard PAW datasets for most non-metals. Those settings also gave the vibrations, and leave multiple bonds such as N₂'s about 1% too long. Energies are single points at those structures, with more accurate datasets and a cutoff of 600 eV, in r²SCAN+rVV10, rev-vdW-DF2, PBE0-D3(BJ) and r²SCAN. The last lacks long-range dispersion, and any of them may prefer another site or path than the first's. NO is held in its doublet, and DFT tried it both ways round at each proposed place. Energies have no zero-point or thermal term, unless they say so.", "cells": "The film is modelled by 5 periodic cells, with no surface, which were chosen from 12 for a low energy and a wide gap. Each was built from chosen groups, with no dangling bond, by Wooten, Winer and Weaire's bond switching on our own rough springs, at a chosen 2.5 g/cm³, so its chemistry is assumed, and a deposited film has more defects. The learned potential PET-MAD-S 1.6 then relaxed each, with or without a brief anneal, and kept whichever of 40 or more local disturbances lowered it, and r²SCAN+rVV10 relaxed it to zero stress. Relaxing them left one twofold N, in the fourth. This case tried 5 of them, with their atoms relaxed again in VASP.", "check_against_measurements": "This case has no verdict of its own. r²SCAN+rVV10's medians, with zero-point energy, were compared with measurements by marks that were set beforehand. For He, Ne, H₂, O₂, Ar and N₂ in plain, melt-quenched amorphous SiO₂ they're 0.07 eV from silica glass's heats of solution on average, and five bind too strongly. That passes the mark of 0.1 eV, but is 64% of their mean size, so it shows little more than that they're small. SiO₂ of ordinary density that was built by bond switching does the same.", "known_errors": "These are in r²SCAN+rVV10, with percentages of the values' mean size. A case's cells scatter by 0.12 eV (33%) on average, as a standard deviation, so a median of five is itself rough. In cells of 22 films, nearly all of light elements, eight k-points, relaxing at the final settings, or single points in a second code (our DFT code) each moved the value by at most 0.006 eV (under 2%) on average, as did eight copies of the cell with one molecule, in the learned potential. A harder search from another seed found a site more than 0.05 eV lower in 1 of 30 cells, by 0.38 eV (57% of that one).", "film_alone": {"atoms_in_a_cell": {"Si": 44, "N": 62, "H": 26}, "density_g_per_cm3": 2.52, "median_gap_at_Γ_eV": {"r²SCAN+rVV10": 4.0, "rev-vdW-DF2": 3.49, "PBE0-D3(BJ)": 5.73, "r²SCAN": 4.16}}, "definitions": "A cell's energy of solution is that of moving one molecule or atom from the vacuum to the lowest site found in that cell, and is negative where it binds. The gas has to stay whole, with no new covalent bond, though it may bind to a metal's ion, and H₂O, NH₃, HF and H₂ to any cation. The potential relaxed it from dozens of starts in each cell, and r²SCAN+rVV10 from the lowest few of those. A real film also has rare sites that cells so small lack, which could hold the first of a gas more tightly. The gas's vibrations are harmonic, with the film held. One whose force constant is negative or under 0.05 eV/Å² is listed as soft, and is raised to that wherever it's used. The film's strain energy is that of its atoms as they stand, with the gas taken away, minus the relaxed film's. Two of the film's atoms count as bonded up to 0.33 Å beyond their covalent radii's sum, but not a metal to a metal, Si or Ge, nor two cations that only share an edge. A bond is listed as broken or made only if their distance also changes by more than 0.5 Å.", "cells_with_a_value": 5, "doubts": ["Some of these results are doubtful; see the notes after them."], "free_gas_in_r²SCAN+rVV10": {"bonds_Å": [1.165], "wavenumbers_per_cm": [1990]}, "median_energy_of_solution_eV": {"r²SCAN+rVV10": -0.17, "rev-vdW-DF2": -0.09, "PBE0-D3(BJ)": -0.05, "r²SCAN": 0.13}, "methods_with_dispersion_agree": {"on_the_sign": true, "spread_eV": 0.12, "as_a_percent_of_r²SCAN+rVV10's": 71}, "r²SCAN+rVV10's_median_with_the_gas's_zero-point_energy_eV": -0.14, "by_cell": {"cell 1": {"energy_above_the_free_gas_eV": {"r²SCAN+rVV10": -0.17, "rev-vdW-DF2": -0.09, "PBE0-D3(BJ)": -0.05, "r²SCAN": 0.13}, "r²SCAN+rVV10": {"zero-point_energy_above_the_free_gas's_eV": 0.03, "gas's_wavenumbers_per_cm": ["soft", 90, 130, 180, 220, 1900], "gas's_bonds_Å": [1.171], "nearest_contacts_Å": "N···H 2.25, O···H 2.40, O···H 2.46, O···H 2.47, O···H 2.48, O···H 2.49", "gas's_Bader_charge": -0.1, "gas's_share_of_its_free_spin": 0.97, "from_its_centre_to_the_untouched_film's_nearest_atom_Å": 2.2, "film's_largest_move_Å": "H 0.19", "film's_strain_energy_eV": 0.05, "film's_bonds_changed": "none", "gas's_atoms_from_its_centre_Å": "N 0.19 -0.03 -0.59; O -0.17 0.02 0.52", "film's_atoms_within_4_Å_of_that_centre": "H -0.10 2.38 -0.17; H -0.14 -2.45 0.61; H -1.90 -1.63 0.39; H 2.16 0.41 1.28; H -2.61 0.43 0.73; N 0.76 -2.68 0.21; H 1.02 0.33 -2.66; N -1.03 2.75 -0.02; N -1.65 1.14 -2.22; Si -2.31 2.06 -0.90; H -0.99 1.25 2.86; N -3.18 0.94 0.06; Si 3.23 -0.58 1.20; H 2.91 1.41 -1.60; H 3.01 2.07 0.13; N 1.06 1.08 -3.36; N -1.79 1.85 2.66; N 3.55 -0.99 -0.47; Si 0.81 -3.43 -1.33; Si -0.44 1.91 -3.22; N -0.59 -2.98 -2.32; Si -1.44 3.18 1.58; H 1.13 -1.72 3.28; H -1.56 -1.62 3.25; Si -3.15 -2.40 0.43; N 2.73 -2.01 2.12"}}, "cell 2": {"energy_above_the_free_gas_eV": {"r²SCAN+rVV10": -0.07, "rev-vdW-DF2": 0.01, "PBE0-D3(BJ)": 0.07, "r²SCAN": 0.23}, "r²SCAN+rVV10": {"zero-point_energy_above_the_free_gas's_eV": 0.04, "gas's_wavenumbers_per_cm": [90, 110, 150, 190, 290, 1850], "gas's_bonds_Å": [1.178], "nearest_contacts_Å": "N···H 2.15, N···H 2.36, O···H 2.43, N···H 2.48, O···H 2.51, N···N 2.52", "gas's_Bader_charge": -0.16, "gas's_share_of_its_free_spin": 0.96, "from_its_centre_to_the_untouched_film's_nearest_atom_Å": 2.05, "film's_largest_move_Å": "H 0.45", "film's_strain_energy_eV": 0.11, "film's_bonds_changed": "none", "gas's_atoms_from_its_centre_Å": "N 0.41 0.44 0.20; O -0.36 -0.38 -0.17", "film's_atoms_within_4_Å_of_that_centre": "H -1.03 1.99 -0.16; H 1.20 -0.19 -1.93; H 2.05 -1.38 0.58; H -1.69 0.04 1.91; H -0.06 -2.25 1.36; N 2.07 -0.93 1.51; N -0.81 2.62 -0.93; N 0.95 -0.54 -2.85; H -2.12 -2.26 0.16; H 1.99 2.24 -0.86; Si 0.88 -1.78 2.40; N -2.39 0.70 -1.89; H 0.40 2.12 2.44; N -2.33 -0.70 2.20; N -3.09 1.62 0.72; H 0.35 -3.40 -1.02; Si -1.67 2.17 -2.35; Si -3.16 -1.56 0.94; N 0.00 -0.87 3.61; H -2.63 0.04 -2.63; Si -3.62 0.89 -0.72; Si 0.57 -2.28 -3.05; H -3.38 1.09 1.54"}}, "cell 3": {"energy_above_the_free_gas_eV": {"r²SCAN+rVV10": 0.08, "rev-vdW-DF2": 0.13, "PBE0-D3(BJ)": 0.29, "r²SCAN": 0.39}, "r²SCAN+rVV10": {"zero-point_energy_above_the_free_gas's_eV": 0.05, "gas's_wavenumbers_per_cm": [80, 110, 150, 240, 440, 1730], "gas's_bonds_Å": [1.196], "nearest_contacts_Å": "N···N 2.11, O···H 2.16, N···H 2.20, N···H 2.25, O···H 2.28, N···H 2.40", "gas's_Bader_charge": -0.28, "gas's_share_of_its_free_spin": 0.99, "from_its_centre_to_the_untouched_film's_nearest_atom_Å": 1.69, "film's_largest_move_Å": "H 0.61", "film's_strain_energy_eV": 0.23, "film's_bonds_changed": "none", "gas's_atoms_from_its_centre_Å": "N 0.28 0.38 -0.43; O -0.25 -0.33 0.37", "film's_atoms_within_4_Å_of_that_centre": "H 0.49 -1.50 -1.63; N 0.19 -0.72 -2.22; H 1.15 -1.72 1.27; H -0.52 2.40 -0.73; H -2.20 0.48 1.23; H 2.20 1.38 0.74; N -0.83 1.56 2.22; H 1.04 -0.12 2.67; H 1.37 2.52 -0.50; Si 0.86 1.35 2.58; Si -1.56 -0.81 -2.54; N 1.88 2.09 1.40; N 1.39 -2.67 1.01; N -2.48 -1.69 -1.31; N -3.18 0.30 1.00; N -0.63 3.30 -0.24; H -2.08 0.57 -2.60; N -0.34 -3.37 -1.05; Si -1.09 3.11 1.40; H 2.98 0.27 2.00; Si 1.35 -0.19 -3.43; Si -3.56 -1.00 -0.10; Si 0.02 -3.66 0.63; N 2.40 1.02 -2.79; N 1.77 3.30 -1.00"}}, "cell 4": {"energy_above_the_free_gas_eV": {"r²SCAN+rVV10": -0.46, "rev-vdW-DF2": -0.47, "PBE0-D3(BJ)": -0.39, "r²SCAN": -0.22}, "r²SCAN+rVV10": {"zero-point_energy_above_the_free_gas's_eV": 0.02, "gas's_wavenumbers_per_cm": ["soft", 50, 90, 110, 180, 1930], "gas's_bonds_Å": [1.169], "nearest_contacts_Å": "N···H 2.39, N···H 2.45, O···H 2.48, N···N 2.74, N···H 2.93, N···H 3.09", "gas's_Bader_charge": -0.06, "gas's_share_of_its_free_spin": 0.97, "from_its_centre_to_the_untouched_film's_nearest_atom_Å": 2.8, "film's_largest_move_Å": "H 0.07", "film's_strain_energy_eV": 0.01, "film's_bonds_changed": "none", "gas's_atoms_from_its_centre_Å": "N 0.31 0.38 -0.38; O -0.27 -0.34 0.33", "film's_atoms_within_4_Å_of_that_centre": "H 0.08 2.76 -0.22; H 2.69 0.19 -0.95; H -1.04 -2.68 0.07; N 2.19 1.76 1.06; H -1.22 2.50 1.27; H 0.28 2.61 -2.29; N 0.54 3.63 0.04; H -3.33 0.86 1.38; H 1.20 -2.12 2.86; H -0.66 1.04 3.56; H 1.54 -0.28 -3.43; N -1.43 -3.46 0.60; N 3.69 0.34 -0.82; H 2.99 -2.21 0.85; H 1.32 0.97 3.51; Si 2.45 1.35 2.69; Si 1.64 3.36 1.28; N -3.49 -1.88 -0.42"}}, "cell 5": {"energy_above_the_free_gas_eV": {"r²SCAN+rVV10": -0.44, "rev-vdW-DF2": -0.44, "PBE0-D3(BJ)": -0.39, "r²SCAN": -0.21}, "r²SCAN+rVV10": {"zero-point_energy_above_the_free_gas's_eV": 0.02, "gas's_wavenumbers_per_cm": [30, 40, 50, 60, 120, 1970], "gas's_bonds_Å": [1.165], "nearest_contacts_Å": "N···H 2.44, O···H 2.71, N···H 3.01, N···H 3.17, O···H 3.24, O···H 3.27", "gas's_Bader_charge": -0.03, "gas's_share_of_its_free_spin": 0.99, "from_its_centre_to_the_untouched_film's_nearest_atom_Å": 2.97, "film's_largest_move_Å": "H 0.04", "film's_strain_energy_eV": 0.0, "film's_bonds_changed": "none", "gas's_atoms_from_its_centre_Å": "N -0.21 -0.59 -0.01; O 0.18 0.51 0.01", "film's_atoms_within_4_Å_of_that_centre": "H -2.61 0.80 -1.19; H -1.02 -2.87 -0.34; H 1.03 3.06 -0.36; H -0.91 1.00 -3.03; N -2.61 -0.36 2.41; H 1.95 1.85 -2.35; H 0.92 -3.04 1.65; N 2.50 -1.12 -2.34; N 2.80 1.60 -1.85; H 1.83 -0.96 -3.10; H -2.12 -2.06 -2.42; N 1.33 -3.54 -1.03; N -0.86 -3.87 -0.25; H 1.98 2.82 2.03"}}}, "notes_on_the_results": {"doubts": ["In cell 5, 1 of r²SCAN+rVV10's relaxations to a site didn't converge, so a lower site may have been missed."]}, "run_times": ["r²SCAN+rVV10 relaxation and vibrations of the free gas, in VASP (2 atoms): 623 s on 16 vCPUs (Intel Xeon).", "single points in r²SCAN+rVV10, then rev-vdW-DF2, then r²SCAN, then PBE0-D3(BJ), in VASP, 16 runs (2 to 134 atoms): 379 to 2,840 s each on 16 vCPUs (AMD EPYC, Intel Xeon).", "r²SCAN+rVV10 relaxation of the film alone, in VASP, 7 runs (132 atoms): 137 to 506 s each on 16 vCPUs (AMD EPYC, Intel Xeon).", "the search for sites and paths with the learned potential PET-MAD-S 1.6, 5 runs (134 atoms): 4,023 to 7,505 s each on 16 vCPUs (AMD EPYC).", "r²SCAN+rVV10 relaxation of the gas at a site, in VASP, 22 runs (134 atoms): 424 to 4,401 s each on 16 vCPUs (AMD EPYC, Intel Xeon).", "r²SCAN+rVV10 search for the saddle at a top, in VASP, 23 runs (134 atoms): 721 to 4,354 s each on 16 vCPUs (AMD EPYC, Intel Xeon).", "r²SCAN+rVV10 relaxations from both sides of the highest top, in VASP, 5 runs (134 atoms): 1,303 to 3,852 s each on 16 vCPUs (AMD EPYC).", "single points in r²SCAN+rVV10, in VASP, 10 runs (132 atoms): 224 to 522 s each on 16 vCPUs (AMD EPYC, Intel Xeon).", "r²SCAN+rVV10 vibrations of the gas in the held film, in VASP, 10 runs (134 atoms): 1,145 to 1,894 s each on 16 vCPUs (AMD EPYC, Intel Xeon)."]}